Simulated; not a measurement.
{"formula": "Cs2MnV2O6Br2", "space_group": "Cmm2", "property": "surface energy and band edges", "of": {"face": "(0 1 0)", "terminations": ["MnBr2, with O at 2.00 Å beneath it as cut", "O, with Cs at 0.41 Å beneath it as cut"]}, "method": {"name": "r²SCAN+U (U = 1.7 eV on Mn and 1 eV on V) on a slab, with HSE06 for the band edges that are marked so", "program": "dft", "known_error": "Magnets with a gap are untested, and on ten faces of other crystals ionisation energies were on average 0.8 eV too low in r²SCAN and 0.4 eV off in HSE06, and up to 1.7 and 1.1 too low. No slab in those tests had a U."}, "notes": ["The slab was started in the crystal's magnetic order, and no other was tried at the face.", "The band edges are the crystal's own, and leave out the face's states in the gap, which either side may hold.", "The moments are sizes, for each element's outermost atoms, however deep those lie. Each is within a sphere whose radius is about 0.4 of its atom's shortest bond, so a change in that bond at the face changes the value by that alone.", "The cut breaks 12.3 Cs–Br (3.62 to 3.85 Å) and 3.1 Mn–O (2.03 Å) bonds per nm², for the two new faces together.", "The slab's two sides differ, so its energy and stress are their means, and any pair of numbers is in the order of the terminations.", "With a U, the d or f electrons at a face may have several states, and no other was sought.", "The slab is bare and stoichiometric. A learned potential (PET-OMat) chose its cut and starting positions, from which r²SCAN+U relaxed it, with its middle held. A reconstruction may have been missed.", "The remaining notes are on the crystal's structure and ground state.", "In our tests on oxides of divalent Mn or Ni, the gap in r²SCAN with a U was mostly too narrow, by up to 1.8 eV.", "r²SCAN+U can choose the wrong magnetic order, or give one to a crystal that really has none."], "caution": "Some of these results are doubtful; see the notes after them.", "values": {"mean_surface_energy_J_per_m2": 0.33, "ionisation_energy_eV": [7.3, 5.16], "electron_affinity_eV": [5.06, 2.93], "ionisation_energy_hse06_eV": [7.86, 5.71], "electron_affinity_hse06_eV": [4.7, 2.55], "filled_surface_states_above_valence_top_eV": 0.15, "mean_tensile_surface_stress_averaged_over_directions_N_per_m": 0.2, "outer_atoms_move_out_from_slab_middle_A": [{"Br": {"least": 0.27, "greatest": 0.41}, "Mn": -0.12}, {"O": -0.09}], "moment_within_spheres_of_topmost_atoms_μB": [{"Mn": 4.03}, {"Mn": 4.05}], "their_moment_within_spheres_in_the_crystal_μB": [{"Mn": 4.07}, {"Mn": 4.07}]}, "structure": {"cell": {"a": 5.671, "b": 17.862, "c": 5.724}, "sites": [["Cs", "4e", 0, 0.3656, 0], ["Mn", "2a", 0, 0, 0.467], ["V", "4e", 0, 0.1999, 0.4943], ["O", "4c", 0.25, 0.25, 0.3833], ["O", "4e", 0, 0.1117, 0.3972], ["O", "4e", 0, 0.2018, 0.7769], ["Br", "2a", 0, 0, 0.9275], ["Br", "2b", 0, 0.5, 0.4745]], "relaxed_in": "r²SCAN+U (U = 1.7 eV on Mn and 1 eV on V)", "starting_structure": "a calculated one from the Materials Project", "slab": {"atoms": 78, "thickness_A": 26.8, "surface_cell": {"a": 8.06, "b": 8.06, "gamma": 90.5}}}, "ground_state": {"method": "r²SCAN+U", "program": "dft", "energy_above_hull_meV_per_atom": 11, "magnetic_order": "antiferromagnetic"}, "notes_on_the_results": {"notes": ["Those differ slightly, which adds to the error of any difference between the runs, and can by itself fail a check.", "Another cut of this face, which the learned potential puts about as low or lower, wasn't calculated to the end or failed a check."]}, "run_times": {"this_property": ["The learned potential PET-OMat, first guess at the structure, which DFT may not use (26 atoms): 14 s on 4 vCPUs (Intel Xeon).", "The learned potential PET-OMat, screening and relaxations of candidate slabs, 8 runs: from 6 s (at most 96 atoms) to 6.6 min (at most 96 atoms, 8 faces) on 16 vCPUs, summing to 25 min.", "r²SCAN+U single point, 19 runs (spin-polarised): from 14 s (26 atoms, 30 k-points) to 10 min (156 atoms, 4 k-points, cell with vacuum) on 16 vCPUs, summing to 59 min.", "r²SCAN+U single point, 4 runs (spin-polarised, cell with vacuum): from 11 min (130 atoms, 25 k-points) to 30 min (156 atoms, 20 k-points) on 32 vCPUs (Intel Xeon), summing to 89 min.", "r²SCAN+U relaxation in a fixed cell, 3 runs (4 k-points, spin-polarised, cell with vacuum): from 2.6 min (52 atoms, 13 steps) to 4.5 min (52 atoms, 15 steps) on 16 vCPUs (Intel Xeon), summing to 11 min.", "r²SCAN+U single point with band energies (78 atoms, 9 k-points, bands at 20 k-points, spin-polarised, cell with vacuum): 3.7 min on 16 vCPUs (Intel Xeon).", "r²SCAN+U single point with band energies (26 atoms, 12 k-points, bands at 1 k-point, spin-polarised): 15 s on 4 vCPUs (AMD EPYC).", "HSE06 single point with band energies (26 atoms, 12 k-points, bands at 3 k-points, spin-polarised): 2.1 min on 16 vCPUs (Intel Xeon).", "HSE06 single point (52 atoms, 4 k-points, spin-polarised, cell with vacuum): 2.9 min on 16 vCPUs (Intel Xeon).", "r²SCAN+U single point, with its SCF unconverged (78 atoms, 6 k-points, spin-polarised, cell with vacuum): 20 min on 16 vCPUs (Intel Xeon).", "r²SCAN+U single point, 4 runs (78 atoms, spin-polarised, cell with vacuum): from 10 min (6 k-points) to 74 min (30 k-points) on 32 vCPUs (Intel Xeon), summing to 2.8 h.", "Together these used 171 vCPU-hours.", "These runs were for 9 cuts of its faces together."]}}